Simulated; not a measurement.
{"title": "On β-ZrF₄(-111), one Zr atom takes 2 NMe₂ in exchange for the surface's halide", "sort": "ligand exchange", "process": "A model of a step in thermal atomic layer etching. Materials and reagents are varied systematically, so this pair needn't be a known or workable etch.", "surface": "β-ZrF₄(-111). The reacting atom is one of the top Zr atoms, chosen for its low coordination. It starts with 6 F as neighbours, of which 1 F is terminal.", "notation": "Each energy is that of its equation's right side less the left, so it's negative where energy is released. What isn't in square brackets is a gas. NMe₂ is dimethylamide.", "series": [{"series": "On fluorides and fluorinated surfaces, a metal atom takes 2 NMe₂ in exchange for the surface's halide", "what_changes": "the surface", "here": "β-ZrF₄(-111)"}, {"series": "On surfaces of ZrF₄, a metal atom takes 2 NMe₂ in exchange for the surface's halide", "what_changes": "the face or the site", "here": "β-ZrF₄(-111)"}, {"series": "On β-ZrF₄(-111), one Zr atom takes 2 of an anionic ligand in exchange for the surface's halide", "what_changes": "the ligand", "here": "NMe₂"}, {"series": "On β-ZrF₄(-111), one Zr atom takes one NMe₂ after another", "what_changes": "their number", "here": 2}], "method": {"slab": "The slab was cut from the crystal, at r²SCAN+rVV10's lattice, as a stoichiometric and nonpolar one whose ending the learned potential PET-MAD chose. Both its sides were relaxed in r²SCAN+rVV10 before its lowest atoms were held. For this record DFT relaxed all but the 40 held atoms of the slab's 135 (Zr₂₇F₁₀₈), in a periodic cell of 12.59 by 15.35 Å at 112° (1.80 nm²) that is 30 Å high.", "dft": "Plane-wave PAW DFT in our DFT code, with a cutoff of 570 eV (around which the plane waves fade out), the Γ point alone, Gaussian smearing of 0.02 eV and a dipole correction. Each gas is one molecule in a box, at the same cutoff. Structures were converged on r²SCAN+rVV10's own forces, to 0.03 eV/Å unless a doubt says otherwise, by our optimiser, in which a learned potential only chooses the next point. Each energy is then a single point with a search for lower electronic states, magnetic ones included. The values in HSE06-D3(BJ), rev-vdW-DF2, RPBE and ωB97M-V are such single points on r²SCAN+rVV10's structures, and not those methods' own minima or saddles. RPBE has no dispersion term, so can put a state that dispersion binds, as it does a large adsorbed molecule, far too high.", "search": "Each changed surface was searched with the potential PET-MAD-S 1.6, learned from r²SCAN without spin, with D3(BJ) added, in 144 to 480 relaxations from random starts, short hot dynamics, ligands placed anew and hops of anions. Only forms in which every ligand is whole and bonded to the reacting atom, and no other metal atom has moved by over 1.6 Å, were counted. Those counts include a deeper search, from new starts and with more moves of anions, for the surface with 2 NMe₂ on its Zr atom and 2 F fewer and the surface without its Zr atom and 4 F. The vacancy was also searched without the limit on moves, which gained 0.1 eV at most. Molecules' shapes and spins were searched with the learned potential OrbMol-v2. DFT relaxed the lowest one or few of each, and its own lowest is given. A lower form may exist.", "crystal": "The bulk crystal is ZrF₄ in the space group C2/c, relaxed in r²SCAN+rVV10, with a 3×3×4 mesh of k-points."}, "known_errors": ["This sort missed our check against the temperatures at which chlorosilanes and TiCl₄ begin to etch fluoride powders, which tests only an order. Over 17 cases, the energy of an atom's whole removal from one flat face in r²SCAN+rVV10 put 28 of 38 like pairs (74%) in the measured order, where the mark was 75% and chance gives 50%. Those cases rest on seven slabs, and no other ligand or sort of surface was tested.", "A search with twice the effort and another seed led DFT to a form of one of the changed surfaces over 0.1 eV lower in 11 of 46 repeated cases (by up to 1.33 eV). Those repeats were made without any deeper search. On halides, slabs with 1.5 to 2.1 times the atoms changed 12 cases' energies by 0.076 eV on average (2.1% of their mean size), and by at most 0.22. VASP, on the same structures and where it found the same total moments, changed 26 cases' energies by 0.035 eV on average (1.3% of their mean size), and by at most 0.18. A finer k-mesh changed 24 cases' energies by 0.007 eV on average (0.2% of their mean size), and by at most 0.08.", "With two or more ligands on the atom, one search alone can miss a far lower form. ", "Molecules and crystals passed our check of the changes between like cases, against measured or tabulated enthalpies, which include the vibrations that these energies lack. r²SCAN+rVV10's mean errors, with their shares of the enthalpies' mean size, were 0.17 eV (5%) for 19 sublimations of halides, 0.10 eV (9%) for 13 gaseous dimers and adducts, 0.31 eV (33%) for 9 gas reactions that each exchange two to four F for Cl (half of it from InF₃ alone) and 0.33 eV (35%) for 4 reactions that form gaseous acetylacetonates. In the first two groups its values mostly lie above the enthalpies. On r²SCAN+rVV10's structures the four shares were 4, 8, 50 and 52% in HSE06-D3(BJ); 11, 10, 39 and 46% in rev-vdW-DF2; 43, 42, 41 and 53% in RPBE; 4, 5, 35 and 24% in ωB97M-V.", "Energies are electronic ones, extrapolated to no smearing, with no zero-point, thermal or entropy terms and no spin–orbit coupling. They hold for this slab and coverage, and the slab's size wasn't varied for this case.", "These are differences between minima. No barrier was calculated, nor any decomposition of the ligands, and each gas is the one written molecule, though some would condense or form larger ones."], "values": [{"quantity": "energy to take up the last ligand from its acid", "definition": "[the surface with 1 NMe₂ on its Zr atom and 1 F fewer] + HNMe₂ → [the surface with 2 NMe₂ on its Zr atom and 2 F fewer] + HF", "eV": {"r²SCAN+rVV10": 1.28, "HSE06-D3(BJ)": 1.21, "rev-vdW-DF2": 1.24, "RPBE": 1.99, "ωB97M-V": 1.23}, "agreement": "The 4 methods with dispersion agree on the sign, and span 0.07 eV, or 5% of r²SCAN+rVV10's value. RPBE, without dispersion, has the same sign as r²SCAN+rVV10."}, {"quantity": "energy for the atom to leave with its ligands", "definition": "[the surface with 2 NMe₂ on its Zr atom and 2 F fewer] → [the surface without its Zr atom and 4 F] + ZrF₂(NMe₂)₂", "eV": {"r²SCAN+rVV10": 3.0, "HSE06-D3(BJ)": 2.67, "rev-vdW-DF2": 2.24, "RPBE": -0.06, "ωB97M-V": 3.05}, "agreement": "The 4 methods with dispersion agree on the sign, and span 0.81 eV, or 27% of r²SCAN+rVV10's value. RPBE, without dispersion, has the opposite sign to r²SCAN+rVV10."}, {"quantity": "energy for the atom to leave as its plain halide", "definition": "[the starting surface] → [the surface without its Zr atom and 4 F] + ZrF₄", "eV": {"r²SCAN+rVV10": 2.75, "HSE06-D3(BJ)": 2.41, "rev-vdW-DF2": 2.02, "RPBE": 0.52, "ωB97M-V": 2.74}, "agreement": "The 4 methods with dispersion agree on the sign, and span 0.73 eV, or 27% of r²SCAN+rVV10's value. RPBE, without dispersion, has the same sign as r²SCAN+rVV10."}, {"quantity": "energy of the whole removal from this site", "definition": "[the starting surface] + 2 HNMe₂ → [the surface without its Zr atom and 4 F] + ZrF₂(NMe₂)₂ + 2 HF", "eV": {"r²SCAN+rVV10": 5.06, "HSE06-D3(BJ)": 4.6, "rev-vdW-DF2": 4.25, "RPBE": 3.01, "ωB97M-V": 5.09}, "agreement": "The 4 methods with dispersion agree on the sign, and span 0.84 eV, or 17% of r²SCAN+rVV10's value. RPBE, without dispersion, has the same sign as r²SCAN+rVV10."}, {"quantity": "energy of the whole removal from the bulk crystal", "definition": "[one Zr atom's share of the bulk crystal] + 2 HNMe₂ → ZrF₂(NMe₂)₂ + 2 HF", "eV": {"r²SCAN+rVV10": 4.91, "HSE06-D3(BJ)": 4.47, "rev-vdW-DF2": 4.11, "RPBE": 2.86, "ωB97M-V": 4.97}, "agreement": "The 4 methods with dispersion agree on the sign, and span 0.86 eV, or 18% of r²SCAN+rVV10's value. RPBE, without dispersion, has the same sign as r²SCAN+rVV10."}, {"quantity": "energy to take up the last ligand from another reagent", "definition": "[the surface with 1 NMe₂ on its Zr atom and 1 F fewer] + Ga(NMe₂)₃ → [the surface with 2 NMe₂ on its Zr atom and 2 F fewer] + GaF(NMe₂)₂", "eV": {"r²SCAN+rVV10": 0.54, "HSE06-D3(BJ)": 0.52, "rev-vdW-DF2": 0.54, "RPBE": 1.08, "ωB97M-V": 0.53}, "agreement": "The 4 methods with dispersion agree on the sign, and span 0.02 eV, or 4% of r²SCAN+rVV10's value. RPBE, without dispersion, has the same sign as r²SCAN+rVV10."}, {"quantity": "energy of the whole removal from this site by that reagent", "definition": "[the starting surface] + 2 Ga(NMe₂)₃ → [the surface without its Zr atom and 4 F] + ZrF₂(NMe₂)₂ + 2 GaF(NMe₂)₂", "eV": {"r²SCAN+rVV10": 3.59, "HSE06-D3(BJ)": 3.24, "rev-vdW-DF2": 2.86, "RPBE": 1.18, "ωB97M-V": 3.69}, "agreement": "The 4 methods with dispersion agree on the sign, and span 0.83 eV, or 23% of r²SCAN+rVV10's value. RPBE, without dispersion, has the same sign as r²SCAN+rVV10."}], "notes": ["In the search for the surface with 2 NMe₂ on its Zr atom and 2 F fewer, the learned potential met a form 0.76 eV below its own lowest, in which a ligand broke up or bonded to another atom than a metal's, and which DFT didn't calculate. That form was passed over, so the state may be metastable."], "states": {"about": "All of these are r²SCAN+rVV10's, unless a key names another method. An atom's number is its place in the cell, and a bonded neighbour is any atom within about 1.3 times the sum of the covalent radii. A slab's gap and edges are those of the whole thin slab at its k-points, surface states and underside included, so they aren't the material's own. Where a molecule has no bound empty level, its LUMO is a state of its box. The dipole is the whole cell's, and is positive where its positive end is on top. Numbers differ from state to state. Positions are those of the reacting atom, its ligands and their bonded neighbours, or of the atoms around a vacancy, with the vacuum along +z.", "each": [{"state": "the starting surface", "formula": "Zr₂₇F₁₀₈", "bonded_neighbours_Å": {"Zr17": "F112 1.88, F49 1.99, F70 2.06, F61 2.09, F73 2.10, F77 2.11"}, "bonds_that_tie_it_to_the_surface_Å": {"Zr17": [1.99, 2.06, 2.09, 2.1, 2.11]}, "bader_charges_e": {"Zr17": 2.89}, "gap_eV": {"r²SCAN+rVV10": 5.53, "HSE06-D3(BJ)": 7.02}, "band_edges_from_the_vacuum_eV": {"r²SCAN+rVV10": {"highest_filled": -10.1, "lowest_empty": -4.57}, "HSE06-D3(BJ)": {"highest_filled": -11.23, "lowest_empty": -4.21}}, "dipole_e_Å": 0.5, "positions_Å": "Zr17 1.14 2.70 14.74; F49 -0.49 1.56 14.67; F61 -0.09 4.36 14.44; F70 2.49 1.14 14.52; F73 2.74 4.02 14.41; F77 0.91 2.79 12.64; F112 1.22 2.90 16.60"}, {"state": "the surface with 1 NMe₂ on its Zr atom and 1 F fewer", "formula": "Zr₂₇C₂H₆NF₁₀₇", "other_starts_relaxed_by_dft_lie_higher_by_eV": [0.54, 0.67], "bonded_neighbours_Å": {"Zr17": "N135 1.98, F49 2.04, F70 2.09, F111 2.11, F61 2.13, F76 2.16"}, "bonds_that_tie_it_to_the_surface_Å": {"Zr17": [2.04, 2.09, 2.11, 2.13, 2.16]}, "ligands'_bonds_to_metal_atoms_Å": ["NMe₂: N135–Zr17 1.98"], "rise_from_its_starting_place_Å": 0.0, "bader_charges_e": {"Zr17": 2.73, "N135": -1.24, "sum over the ligands": -0.38}, "gap_eV": {"r²SCAN+rVV10": 2.64, "HSE06-D3(BJ)": 3.65}, "dipole_e_Å": 1.15}, {"state": "the surface with 2 NMe₂ on its Zr atom and 2 F fewer", "formula": "Zr₂₇C₄H₁₂N₂F₁₀₆", "other_starts_relaxed_by_dft_lie_higher_by_eV": [0.41, 0.49, 0.51], "bonded_neighbours_Å": {"Zr17": "F49 2.00, F110 2.09, F75 2.18, F69 2.19, N143 2.00, N134 2.38"}, "bonds_that_tie_it_to_the_surface_Å": {"Zr17": [2.0, 2.09, 2.18, 2.19]}, "ligands'_bonds_to_metal_atoms_Å": ["NMe₂: N134–Zr11 2.29, N134–Zr17 2.38", "NMe₂: N143–Zr17 2.00"], "rise_from_its_starting_place_Å": 0.1, "bader_charges_e": {"Zr17": 2.68, "N134": -1.26, "N143": -1.23, "sum over the ligands": -0.93}, "gap_eV": {"r²SCAN+rVV10": 2.72, "HSE06-D3(BJ)": 3.71}, "band_edges_from_the_vacuum_eV": {"r²SCAN+rVV10": {"highest_filled": -6.42, "lowest_empty": -3.7}, "HSE06-D3(BJ)": {"highest_filled": -7.05, "lowest_empty": -3.33}}, "dipole_e_Å": 1.36, "positions_Å": "Zr11 -1.72 5.12 13.34; Zr17 1.06 2.73 14.84; F49 -0.56 1.58 14.67; F69 2.48 1.12 14.43; F75 0.77 2.91 12.69; F110 2.62 4.07 14.45; N134 -0.42 4.57 15.15; C135 -1.29 4.13 16.28; C136 0.35 5.72 15.69; H137 -1.75 3.17 16.10; H138 -2.08 4.87 16.46; H139 -0.68 4.07 17.19; H140 0.89 5.42 16.59; H141 -0.33 6.54 15.98; H142 1.07 6.10 14.98; N143 1.42 2.51 16.80; C144 2.55 3.07 17.53; C145 0.66 1.57 17.62; H146 3.10 3.79 16.93; H147 3.23 2.28 17.85; H148 2.20 3.59 18.44; H149 0.27 2.07 18.51; H150 1.30 0.74 17.94; H151 -0.18 1.16 17.06"}, {"state": "HNMe₂", "formula": "C₂H₇N", "bonded_neighbours_Å": {"H1": "N2 1.01"}, "bader_charges_e": {"H1": 0.34, "N2": -1.03}}, {"state": "HF", "formula": "HF", "bonded_neighbours_Å": {"H1": "F2 0.92"}, "bader_charges_e": {"H1": 0.72, "F2": -0.72}}, {"state": "the surface without its Zr atom and 4 F", "formula": "Zr₂₆F₁₀₄", "other_starts_relaxed_by_dft_lie_higher_by_eV": [0.15, 0.15, 0.18, 0.33], "bonded_neighbours_Å": {"F58": "Zr11 1.89", "F73": "Zr9 2.07, Zr12 2.27", "F67": "Zr14 1.88", "F107": "Zr10 1.88", "Zr11": "F58 1.89, F71 2.02, F105 2.02, F70 2.05, F44 2.08, F59 2.09", "Zr10": "F107 1.88, F55 2.07, F75 2.08, F56 2.09, F57 2.11, F52 2.13, F110 2.28", "Zr5": "F113 1.87, F95 1.99, F102 2.05, F40 2.07, F38 2.07, F94 2.14", "Zr12": "8 F at 2.07 to 2.27"}, "gap_eV": {"r²SCAN+rVV10": 5.57, "HSE06-D3(BJ)": 7.06}, "dipole_e_Å": 0.59, "positions_Å": "Zr5 -2.68 0.66 13.76; Zr10 4.08 5.87 13.94; Zr11 -1.80 5.21 13.11; Zr12 3.36 3.15 10.77; F58 -1.34 3.99 14.48; F67 3.82 1.12 14.95; F73 1.38 3.25 11.87; F107 3.25 5.22 15.50"}, {"state": "ZrF₂(NMe₂)₂", "formula": "ZrC₄H₁₂N₂F₂", "bonded_neighbours_Å": {"Zr1": "F3 1.93, F2 1.94, N4 2.02, N13 2.03"}, "bader_charges_e": {"Zr1": 2.52, "F2": -0.73, "F3": -0.73, "N4": -1.26, "N13": -1.26}, "homo_lumo_gap_eV": {"r²SCAN+rVV10": 4.43, "HSE06-D3(BJ)": 5.39}, "positions_Å": "Zr1 8.00 9.52 9.78; F2 7.43 11.21 9.02; F3 6.63 8.69 10.85; N4 9.73 9.74 10.80; C5 10.70 10.65 10.21; C6 10.18 9.15 12.04; H7 11.64 10.14 9.98; H8 10.93 11.49 10.89; H9 10.32 11.08 9.28; H10 11.10 8.57 11.90; H11 9.42 8.47 12.44; H12 10.38 9.91 12.80; N13 8.43 8.30 8.22; C14 9.63 7.66 7.73; C15 7.27 8.03 7.40; H16 10.47 7.88 8.38; H17 9.88 7.99 6.72; H18 9.51 6.56 7.70; H19 6.38 8.54 7.80; H20 7.03 6.96 7.35; H21 7.40 8.40 6.37"}, {"state": "ZrF₄", "formula": "ZrF₄", "bonded_neighbours_Å": {"Zr1": "F5 1.90, F3 1.90, F2 1.90, F4 1.90"}, "bader_charges_e": {"Zr1": 2.75, "F5": -0.69}}, {"state": "Ga(NMe₂)₃", "formula": "GaC₆H₁₈N₃", "bonded_neighbours_Å": {"Ga1": "N11 1.81, N20 1.81, N2 1.81"}, "bader_charges_e": {"Ga1": 1.65, "N20": -1.27}}, {"state": "GaF(NMe₂)₂", "formula": "GaC₄H₁₂N₂F", "bonded_neighbours_Å": {"Ga1": "F2 1.76, N3 1.79, N12 1.79"}, "bader_charges_e": {"Ga1": 1.75, "F2": -0.75, "N12": -1.28}}]}, "run_times": ["r²SCAN+rVV10 relaxation in our DFT code, with the learned potential PET-MAD choosing the steps, 18 runs (130 to 151 atoms): 48 to 255 s each on 16 vCPUs (AMD EPYC, Intel Xeon).", "r²SCAN+rVV10 single point in our DFT code, with a search for lower electronic states, 18 runs (130 to 151 atoms): 89 to 493 s each on 16 vCPUs (AMD EPYC, Intel Xeon, Intel Xeon 6975P-C).", "search for low forms with the learned potential PET-MAD and D3(BJ), 7 runs (130 to 151 atoms): 1,926 to 4,513 s each on 16 vCPUs (AMD EPYC, Intel Xeon).", "search for low forms with the learned potential PET-MAD and D3(BJ) (135 atoms): 2,997 s on 32 vCPUs (AMD EPYC).", "rev-vdW-DF2 single point in our DFT code, with a search for lower electronic states, 5 runs (130 to 151 atoms): 48 to 165 s each on 16 vCPUs (AMD EPYC, Intel Xeon).", "RPBE single point in our DFT code, with a search for lower electronic states, 5 runs (130 to 151 atoms): 39 to 128 s each on 16 vCPUs (AMD EPYC, Intel Xeon).", "HSE06-D3(BJ) single point in our DFT code, with a search for lower electronic states, 3 runs (130 to 135 atoms): 20 to 23 s each on one H200.", "ωB97M-V single point in our DFT code, with a search for lower electronic states, 3 runs (135 to 151 atoms): 58 to 66 s each on one H100.", "HSE06-D3(BJ) single point in our DFT code, with a search for lower electronic states, 2 runs (143 to 151 atoms): 24 to 29 s each on one H100.", "search for a molecule's low forms with the learned potential OrbMol-v2, 6 runs (2 to 28 atoms): 13 to 105 s each on 8 vCPUs (AMD EPYC, Intel Xeon).", "r²SCAN+rVV10 relaxation of a molecule in our DFT code, with the learned potential OrbMol-v2 choosing the steps, 6 runs (2 to 28 atoms): 12 to 55 s each on 16 vCPUs (AMD EPYC).", "r²SCAN+rVV10 single point of a molecule in our DFT code, with a search for lower electronic states, 3 runs (2 to 10 atoms): 32 to 44 s each on 8 vCPUs (AMD EPYC).", "rev-vdW-DF2 single point of a molecule in our DFT code, with a search for lower electronic states, 3 runs (2 to 10 atoms): 18 to 26 s each on 8 vCPUs (AMD EPYC).", "RPBE single point of a molecule in our DFT code, with a search for lower electronic states, 3 runs (2 to 10 atoms): 9 to 13 s each on 8 vCPUs (AMD EPYC).", "HSE06-D3(BJ) single point of a molecule in our DFT code, with a search for lower electronic states, 2 runs (2 to 10 atoms): 19 to 29 s each on 8 vCPUs (AMD EPYC).", "ωB97M-V single point of a molecule in our DFT code, with a search for lower electronic states, 2 runs (2 to 10 atoms): 66 to 83 s each on 8 vCPUs (AMD EPYC).", "ωB97M-V single point in our DFT code, with a search for lower electronic states, 2 runs (130 atoms): 57 to 63 s each on one H200.", "r²SCAN+rVV10 single point of a molecule in our DFT code, with a search for lower electronic states, 3 runs (20 to 28 atoms): 36 to 76 s each on 16 vCPUs (AMD EPYC).", "rev-vdW-DF2 single point of a molecule in our DFT code, with a search for lower electronic states, 3 runs (20 to 28 atoms): 24 to 47 s each on 16 vCPUs (AMD EPYC, Intel Xeon).", "RPBE single point of a molecule in our DFT code, with a search for lower electronic states, 3 runs (20 to 28 atoms): 15 to 26 s each on 16 vCPUs (AMD EPYC).", "HSE06-D3(BJ) single point of a molecule in our DFT code, with a search for lower electronic states (21 atoms): 93 s on 16 vCPUs (Intel Xeon).", "ωB97M-V single point of a molecule in our DFT code, with a search for lower electronic states (21 atoms): 150 s on 16 vCPUs (AMD EPYC).", "HSE06-D3(BJ) single point of a molecule in our DFT code, with a search for lower electronic states, 3 runs (5 to 28 atoms): 12 to 15 s each on one H200.", "ωB97M-V single point of a molecule in our DFT code, with a search for lower electronic states, 3 runs (5 to 28 atoms): 14 to 29 s each on one H200.", "r²SCAN+rVV10 single point of the bulk crystal in our DFT code, with a search for lower electronic states (30 atoms): 18 s on 16 vCPUs (AMD EPYC).", "rev-vdW-DF2 single point of the bulk crystal in our DFT code, with a search for lower electronic states (30 atoms): 11 s on 16 vCPUs (AMD EPYC).", "RPBE single point of the bulk crystal in our DFT code, with a search for lower electronic states (30 atoms): 10 s on 16 vCPUs (AMD EPYC).", "HSE06-D3(BJ) single point of the bulk crystal in our DFT code, with a search for lower electronic states (30 atoms): 23 s on one H200.", "ωB97M-V single point of the bulk crystal in our DFT code, with a search for lower electronic states (30 atoms): 36 s on one H200."]}